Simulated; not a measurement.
{"formula": "Mg4Cu3Ag", "space_group": "P4/mmm", "property": "electric field gradients and quadrupole couplings", "method": {"name": "r²SCAN", "program": "dft", "known_error": "In our tests on 74 crystals, 83 quadrupole couplings of various elements lay typically 10% from the measured ones, and within 25% four times in five, though small ones can be far off."}, "caution": "Some of these results are doubtful; see the notes after them.", "structure": {"cell": {"a": 4.439, "c": 6.463}, "sites": [["Mg", "4i", 0, 0.5, 0.2407], ["Cu", "1a", 0, 0, 0], ["Cu", "1b", 0, 0, 0.5], ["Cu", "1c", 0.5, 0.5, 0], ["Ag", "1d", 0.5, 0.5, 0.5]], "relaxed_in": "r²SCAN", "starting_structure": "a calculated one from the Alexandria database"}, "values": {"sites": null}, "ground_state": {"method": "r²SCAN", "program": "dft", "energy_above_hull_meV_per_atom": 49, "magnetic_order": "none"}, "notes_on_the_results": {"notes": ["The gradients are for atoms at rest. Vzz is the tensor's principal value of largest size, in 10²¹ V/m², and η its asymmetry. C_Q is the size of eQVzz/h, for ⁶³Cu, which has spin 3/2 and Q = −220 mb (Stone, IAEA, INDC(NDS)-0833, 2021). A site's number counts its element's sites in the structure's order. None is given as a value, since a gradient at Cu didn't settle.", "At Cu1, Vzz = +0.32 along c and η = 0, so ⁶³Cu has C_Q = 1.69 MHz and its NQR line at 0.846 MHz. A coarser mesh of k-points changes it by 18%.", "The gradient at Cu2 didn't settle, since its Vzz of about −0.04 changes by 0.11 on a coarser mesh of k-points.", "At Cu3, Vzz = +0.51 along c and η = 0, so ⁶³Cu has C_Q = 2.73 MHz and its NQR line at 1.37 MHz. A coarser mesh of k-points changes it by 12%.", "By Löwdin's projections, Cu1's d orbitals hold 9.87 electrons, and dxy + dx²−y² − (dxz + dyz)/2 − dz² is 0.00, with z along the axis of Vzz; Cu3's d orbitals hold 9.87 electrons, and dxy + dx²−y² − (dxz + dyz)/2 − dz² is 0.00, with z along the axis of Vzz. These counts move charge from anions to cations, so they compare only between sites with like neighbours, and to about 0.03 electron. A positive imbalance makes Vzz more positive, but uneven p orbitals, which aren't counted, often outweigh it.", "Vzz at other sites: Mg +0.03, Ag +0.18. Vzz at Ag is unsure, since it changes much with the k-points.", "At another element's site that isn't called unsure, a coarser mesh of k-points may change the gradient by up to a quarter, or by 0.04 × 10²¹ V/m² where it is small."]}, "run_times": {"this_property": ["r²SCAN single point with electric field gradients (8 atoms, 3,042 k-points): 18 s on 16 vCPUs (AMD EPYC).", "r²SCAN single point with electric field gradients (8 atoms, 1,372 k-points): 29 s on 4 vCPUs (Intel Xeon).", "r²SCAN single point (8 atoms, 640 k-points): 31 s on 4 vCPUs (Intel Xeon).", "Together these used 8.8 vCPU-minutes."]}}